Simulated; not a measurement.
{"series": "On α-AlF₃(01-12) with one added AlF₃ unit, a reagent hands one Cl to one Al atom that has 2 already, and leaves with one of the surface's halogen atoms", "what_changes": "the reagent", "about": "These values are gathered from the members' own records, and the series may have further members that aren't given here. A pair of members is compared in the methods that have both. The methods disagree on it if two put it in opposite orders, each by more than any stated margin, and it's otherwise too close to tell if one is within that margin. Signs are counted likewise. A percentage is null where the mean size is within the margin. Agreement between methods doesn't show that they're right.", "quantities": [{"quantity": "the barrier from the lowest earlier minimum on the surface to the saddle, in eV", "methods_and_checks": ["A model of a step in thermal atomic layer etching. Materials and reagents are varied systematically, so this pair needn't be a known or workable etch. A star marks what is bound to the surface. Each gas is the one written molecule, though some would condense or form dimers, as those of Al and Ga do strongly. Plane-wave PAW DFT on slabs in the DFT code, with no zero-point terms. A learned potential proposed the structures, r²SCAN+rVV10 converged them, and any other method is a single point on those. This sort missed our check against the temperatures at which chlorosilanes begin to exchange Cl for F on fluoride powders, which tests only an order. Over 14 cases, the path's highest point over the free reagent in r²SCAN+rVV10 put 16 of 22 like pairs (73%) in the measured order, where the mark was 75% and chance gives 50%. No other reagent or sort of surface was tested. Si(CH₃)₄, which doesn't react, lay above SiCl₄ on 5 of the 5 fluorides that have both values, where the mark was 5 of 6. No single step's measured barrier was found. RPBE has no dispersion term, so can put a state that dispersion binds, as it does a large adsorbed molecule, far too high. The methods' agreement is therefore also counted without it. A search with twice the effort and another seed led DFT to a highest saddle or a product over 0.1 eV lower in 8 of 28 repeated cases (by up to 1.19 eV), and to another sort of outcome in 3. On bare oxides alone, it found a lower one in 4 of 7. "], "members": [{"member": "AlCl(CH₃)₂", "note": "F* + AlCl(CH₃)₂ → Cl* + AlF(CH₃)₂. Al goes to a bridging F of the same Al atom. The forms with several ligands are from one search alone. Its starting surface may be metastable. No path was found."}, {"member": "BCl₃", "note": "F* + BCl₃ → Cl* + BFCl₂. B goes to a bridging F of the same Al atom. No path was converged up to one of its minima, so a higher saddle may lie there. Other bonds have also changed by the path's end. Another bond has changed by its saddle, so its barrier may be partly another reaction's. The forms with several ligands are from one search alone. Its starting surface lies 0.1 eV above its lowest form. Its starting surface may be metastable. Its own record lists a doubt. It counts from the gas bound at another site.", "r²SCAN+rVV10": 1.58, "HSE06-D3(BJ)": 1.46, "rev-vdW-DF2": 1.37, "RPBE": 1.11, "ωB97M-V": 1.55}, {"member": "SiCl₄", "note": "F* + SiCl₄ → Cl* + SiFCl₃. Si goes to a bridging F of the same Al atom. In r²SCAN+rVV10 this path's own products lie 0.5 eV above the saddle. No path was converged up to one of its minima, so a higher saddle may lie there. Other bonds have also changed by the path's end. The forms with several ligands are from one search alone. Its starting surface lies 0.1 eV above its lowest form. Its starting surface may be metastable. Its own record lists a doubt. It counts from the gas bound at another site.", "r²SCAN+rVV10": 0.77, "HSE06-D3(BJ)": 0.79, "rev-vdW-DF2": 0.74, "RPBE": 0.85, "ωB97M-V": 0.75}, {"member": "TiCl₄", "note": "F* + TiCl₄ → Cl* + TiFCl₃. Ti goes to a bridging F of the same Al atom. The Ti–F bond is already made at the path's start, and its forming may have a barrier. In r²SCAN+rVV10 this path's own products lie 1.7 eV above the saddle. Other bonds have also changed by the path's end. The forms with several ligands are from one search alone. Its starting surface lies 0.1 eV above its lowest form. Its starting surface may be metastable. Its own record lists a doubt. It counts from the gas bound at another site.", "r²SCAN+rVV10": 0.87, "HSE06-D3(BJ)": 0.82, "rev-vdW-DF2": 0.71, "RPBE": 0.54, "ωB97M-V": 0.84}], "agreement": {"margin": 0.03, "all methods but RPBE": {"on_each_member's_sign": {"agree": 3, "disagree": 0}, "on_each_pair's_order": {"agree": 2, "disagree": 0, "too_close_to_tell": 1}}, "all methods": {"on_each_member's_sign": {"agree": 3, "disagree": 0}, "on_each_pair's_order": {"agree": 2, "disagree": 1}}, "HSE06-D3(BJ) against r²SCAN+rVV10": {"on_each_member's_sign": {"agree": 3, "disagree": 0}, "on_each_pair's_order": {"agree": 2, "disagree": 0, "too_close_to_tell": 1}, "mean_difference": -0.05, "mean_absolute_difference_as_percent_of_the_mean_size": 5.9, "mean_absolute_difference_in_changes_between_members_as_percent_of_their_mean_size": 17.3}, "rev-vdW-DF2 against r²SCAN+rVV10": {"on_each_member's_sign": {"agree": 3, "disagree": 0}, "on_each_pair's_order": {"agree": 2, "disagree": 0, "too_close_to_tell": 1}, "mean_difference": -0.133, "mean_absolute_difference_as_percent_of_the_mean_size": 12.4, "mean_absolute_difference_in_changes_between_members_as_percent_of_their_mean_size": 22.2}, "ωB97M-V against r²SCAN+rVV10": {"on_each_member's_sign": {"agree": 3, "disagree": 0}, "on_each_pair's_order": {"agree": 3, "disagree": 0}, "mean_difference": -0.0267, "mean_absolute_difference_as_percent_of_the_mean_size": 2.5, "mean_absolute_difference_in_changes_between_members_as_percent_of_their_mean_size": 1.2}, "RPBE against r²SCAN+rVV10": {"on_each_member's_sign": {"agree": 3, "disagree": 0}, "on_each_pair's_order": {"agree": 2, "disagree": 1}, "mean_difference": -0.24, "mean_absolute_difference_as_percent_of_the_mean_size": 27.3, "mean_absolute_difference_in_changes_between_members_as_percent_of_their_mean_size": 67.9}}}, {"quantity": "the saddle's energy from the gas, in eV", "methods_and_checks": ["A model of a step in thermal atomic layer etching. Materials and reagents are varied systematically, so this pair needn't be a known or workable etch. A star marks what is bound to the surface. Each gas is the one written molecule, though some would condense or form dimers, as those of Al and Ga do strongly. Plane-wave PAW DFT on slabs in the DFT code, with no zero-point terms. A learned potential proposed the structures, r²SCAN+rVV10 converged them, and any other method is a single point on those. This sort missed our check against the temperatures at which chlorosilanes begin to exchange Cl for F on fluoride powders, which tests only an order. Over 14 cases, the path's highest point over the free reagent in r²SCAN+rVV10 put 16 of 22 like pairs (73%) in the measured order, where the mark was 75% and chance gives 50%. No other reagent or sort of surface was tested. Si(CH₃)₄, which doesn't react, lay above SiCl₄ on 5 of the 5 fluorides that have both values, where the mark was 5 of 6. No single step's measured barrier was found. RPBE has no dispersion term, so can put a state that dispersion binds, as it does a large adsorbed molecule, far too high. The methods' agreement is therefore also counted without it. A search with twice the effort and another seed led DFT to a highest saddle or a product over 0.1 eV lower in 8 of 28 repeated cases (by up to 1.19 eV), and to another sort of outcome in 3. On bare oxides alone, it found a lower one in 4 of 7. "], "members": [{"member": "AlCl(CH₃)₂", "note": "F* + AlCl(CH₃)₂ → Cl* + AlF(CH₃)₂. Al goes to a bridging F of the same Al atom. The forms with several ligands are from one search alone. Its starting surface may be metastable. No path was found."}, {"member": "BCl₃", "note": "F* + BCl₃ → Cl* + BFCl₂. B goes to a bridging F of the same Al atom. No path was converged up to one of its minima, so a higher saddle may lie there. Other bonds have also changed by the path's end. Another bond has changed by its saddle, so its barrier may be partly another reaction's. The forms with several ligands are from one search alone. Its starting surface lies 0.1 eV above its lowest form. Its starting surface may be metastable. Its own record lists a doubt.", "r²SCAN+rVV10": 0.47, "HSE06-D3(BJ)": 0.43, "rev-vdW-DF2": 0.54, "RPBE": 1.28, "ωB97M-V": 0.44}, {"member": "SiCl₄", "note": "F* + SiCl₄ → Cl* + SiFCl₃. Si goes to a bridging F of the same Al atom. In r²SCAN+rVV10 this path's own products lie 0.5 eV above the saddle. No path was converged up to one of its minima, so a higher saddle may lie there. Other bonds have also changed by the path's end. The forms with several ligands are from one search alone. Its starting surface lies 0.1 eV above its lowest form. Its starting surface may be metastable. Its own record lists a doubt.", "r²SCAN+rVV10": 0.07, "HSE06-D3(BJ)": 0.12, "rev-vdW-DF2": 0.23, "RPBE": 1.37, "ωB97M-V": 0.05}, {"member": "TiCl₄", "note": "F* + TiCl₄ → Cl* + TiFCl₃. Ti goes to a bridging F of the same Al atom. The Ti–F bond is already made at the path's start, and its forming may have a barrier. In r²SCAN+rVV10 this path's own products lie 1.7 eV above the saddle. Other bonds have also changed by the path's end. The forms with several ligands are from one search alone. Its starting surface lies 0.1 eV above its lowest form. Its starting surface may be metastable. Its own record lists a doubt.", "r²SCAN+rVV10": -0.81, "HSE06-D3(BJ)": -0.76, "rev-vdW-DF2": -0.58, "RPBE": 0.57, "ωB97M-V": -0.79}], "agreement": {"margin": 0.03, "all methods but RPBE": {"on_each_member's_sign": {"agree": 3, "disagree": 0}, "on_each_pair's_order": {"agree": 3, "disagree": 0}}, "all methods": {"on_each_member's_sign": {"agree": 2, "disagree": 1}, "on_each_pair's_order": {"agree": 2, "disagree": 1}}, "HSE06-D3(BJ) against r²SCAN+rVV10": {"on_each_member's_sign": {"agree": 3, "disagree": 0}, "on_each_pair's_order": {"agree": 3, "disagree": 0}, "mean_difference": 0.02, "mean_absolute_difference_as_percent_of_the_mean_size": 10.4, "mean_absolute_difference_in_changes_between_members_as_percent_of_their_mean_size": 7.0}, "rev-vdW-DF2 against r²SCAN+rVV10": {"on_each_member's_sign": {"agree": 3, "disagree": 0}, "on_each_pair's_order": {"agree": 3, "disagree": 0}, "mean_difference": 0.153, "mean_absolute_difference_as_percent_of_the_mean_size": 34.1, "mean_absolute_difference_in_changes_between_members_as_percent_of_their_mean_size": 12.5}, "ωB97M-V against r²SCAN+rVV10": {"on_each_member's_sign": {"agree": 3, "disagree": 0}, "on_each_pair's_order": {"agree": 3, "disagree": 0}, "mean_difference": -0.01, "mean_absolute_difference_as_percent_of_the_mean_size": 5.2, "mean_absolute_difference_in_changes_between_members_as_percent_of_their_mean_size": 3.9}, "RPBE against r²SCAN+rVV10": {"on_each_member's_sign": {"agree": 2, "disagree": 1}, "on_each_pair's_order": {"agree": 2, "disagree": 1}, "mean_difference": 1.16, "mean_absolute_difference_as_percent_of_the_mean_size": 258.5, "mean_absolute_difference_in_changes_between_members_as_percent_of_their_mean_size": 44.5}}}, {"quantity": "the adsorption energy, in eV", "methods_and_checks": ["A model of a step in thermal atomic layer etching. Materials and reagents are varied systematically, so this pair needn't be a known or workable etch. A star marks what is bound to the surface. Each gas is the one written molecule, though some would condense or form dimers, as those of Al and Ga do strongly. Plane-wave PAW DFT on slabs in the DFT code, with no zero-point terms. A learned potential proposed the structures, r²SCAN+rVV10 converged them, and any other method is a single point on those. This sort missed our check against the temperatures at which chlorosilanes begin to exchange Cl for F on fluoride powders, which tests only an order. Over 14 cases, the path's highest point over the free reagent in r²SCAN+rVV10 put 16 of 22 like pairs (73%) in the measured order, where the mark was 75% and chance gives 50%. No other reagent or sort of surface was tested. Si(CH₃)₄, which doesn't react, lay above SiCl₄ on 5 of the 5 fluorides that have both values, where the mark was 5 of 6. No single step's measured barrier was found. RPBE has no dispersion term, so can put a state that dispersion binds, as it does a large adsorbed molecule, far too high. The methods' agreement is therefore also counted without it. A search with twice the effort and another seed led DFT to a highest saddle or a product over 0.1 eV lower in 8 of 28 repeated cases (by up to 1.19 eV), and to another sort of outcome in 3. On bare oxides alone, it found a lower one in 4 of 7. "], "members": [{"member": "AlCl(CH₃)₂", "note": "F* + AlCl(CH₃)₂ → Cl* + AlF(CH₃)₂. The gas is bound as an adduct, by its Al to the surface's F. The forms with several ligands are from one search alone. Its starting surface lies 0.1 eV above its lowest form. Its starting surface may be metastable.", "r²SCAN+rVV10": -2.3, "HSE06-D3(BJ)": -2.24, "rev-vdW-DF2": -2.0, "RPBE": -1.04, "ωB97M-V": -2.25}, {"member": "BCl₃", "note": "F* + BCl₃ → Cl* + BFCl₂. The gas is bound as an adduct, by its B to the surface's F. The forms with several ligands are from one search alone. Its starting surface lies 0.1 eV above its lowest form. Its starting surface may be metastable. Its own record lists a doubt.", "r²SCAN+rVV10": -1.12, "HSE06-D3(BJ)": -1.03, "rev-vdW-DF2": -0.83, "RPBE": 0.17, "ωB97M-V": -1.11}, {"member": "SiCl₄", "note": "F* + SiCl₄ → Cl* + SiFCl₃. The forms with several ligands are from one search alone. Its starting surface lies 0.1 eV above its lowest form. Its starting surface may be metastable. Its own record lists a doubt.", "r²SCAN+rVV10": -0.69, "HSE06-D3(BJ)": -0.67, "rev-vdW-DF2": -0.52, "RPBE": 0.52, "ωB97M-V": -0.7}, {"member": "TiCl₄", "note": "F* + TiCl₄ → Cl* + TiFCl₃. The gas is bound as an adduct, by its Ti to the surface's F. The forms with several ligands are from one search alone. Its starting surface lies 0.1 eV above its lowest form. Its starting surface may be metastable. Its own record lists a doubt.", "r²SCAN+rVV10": -1.68, "HSE06-D3(BJ)": -1.59, "rev-vdW-DF2": -1.29, "RPBE": 0.03, "ωB97M-V": -1.63}], "agreement": {"margin": 0.03, "all methods but RPBE": {"on_each_member's_sign": {"agree": 4, "disagree": 0}, "on_each_pair's_order": {"agree": 6, "disagree": 0}}, "all methods": {"on_each_member's_sign": {"agree": 1, "disagree": 2, "too_close_to_tell": 1}, "on_each_pair's_order": {"agree": 6, "disagree": 0}}, "HSE06-D3(BJ) against r²SCAN+rVV10": {"on_each_member's_sign": {"agree": 4, "disagree": 0}, "on_each_pair's_order": {"agree": 6, "disagree": 0}, "mean_difference": 0.065, "mean_absolute_difference_as_percent_of_the_mean_size": 4.5, "mean_absolute_difference_in_changes_between_members_as_percent_of_their_mean_size": 4.5}, "rev-vdW-DF2 against r²SCAN+rVV10": {"on_each_member's_sign": {"agree": 4, "disagree": 0}, "on_each_pair's_order": {"agree": 6, "disagree": 0}, "mean_difference": 0.287, "mean_absolute_difference_as_percent_of_the_mean_size": 19.9, "mean_absolute_difference_in_changes_between_members_as_percent_of_their_mean_size": 12.4}, "ωB97M-V against r²SCAN+rVV10": {"on_each_member's_sign": {"agree": 4, "disagree": 0}, "on_each_pair's_order": {"agree": 6, "disagree": 0}, "mean_difference": 0.025, "mean_absolute_difference_as_percent_of_the_mean_size": 2.1, "mean_absolute_difference_in_changes_between_members_as_percent_of_their_mean_size": 4.1}, "RPBE against r²SCAN+rVV10": {"on_each_member's_sign": {"agree": 1, "disagree": 2, "too_close_to_tell": 1}, "on_each_pair's_order": {"agree": 6, "disagree": 0}, "mean_difference": 1.37, "mean_absolute_difference_as_percent_of_the_mean_size": 94.5, "mean_absolute_difference_in_changes_between_members_as_percent_of_their_mean_size": 28.4}}}, {"quantity": "the reaction energy, in eV", "methods_and_checks": ["A model of a step in thermal atomic layer etching. Materials and reagents are varied systematically, so this pair needn't be a known or workable etch. A star marks what is bound to the surface. Each gas is the one written molecule, though some would condense or form dimers, as those of Al and Ga do strongly. Plane-wave PAW DFT on slabs in the DFT code, with no zero-point terms. A learned potential proposed the structures, r²SCAN+rVV10 converged them, and any other method is a single point on those. This sort missed our check against the temperatures at which chlorosilanes begin to exchange Cl for F on fluoride powders, which tests only an order. Over 14 cases, the path's highest point over the free reagent in r²SCAN+rVV10 put 16 of 22 like pairs (73%) in the measured order, where the mark was 75% and chance gives 50%. No other reagent or sort of surface was tested. Si(CH₃)₄, which doesn't react, lay above SiCl₄ on 5 of the 5 fluorides that have both values, where the mark was 5 of 6. No single step's measured barrier was found. RPBE has no dispersion term, so can put a state that dispersion binds, as it does a large adsorbed molecule, far too high. The methods' agreement is therefore also counted without it. A search with twice the effort and another seed led DFT to a highest saddle or a product over 0.1 eV lower in 8 of 28 repeated cases (by up to 1.19 eV), and to another sort of outcome in 3. On bare oxides alone, it found a lower one in 4 of 7. "], "members": [{"member": "AlCl(CH₃)₂", "note": "F* + AlCl(CH₃)₂ → Cl* + AlF(CH₃)₂. Its starting surface may be metastable. The surfaces before and after are each in the lowest form that was found with the ligand on that atom, and not the path's own. In that form the metal atom has moved by 4.8 Å, and the value includes that.", "r²SCAN+rVV10": 0.31, "rev-vdW-DF2": 0.24, "RPBE": 0.34, "HSE06-D3(BJ)": 0.22, "ωB97M-V": 0.27}, {"member": "BCl₃", "note": "F* + BCl₃ → Cl* + BFCl₂. Its starting surface may be metastable. The surfaces before and after are each in the lowest form that was found with the ligand on that atom, and not the path's own. In that form the metal atom has moved by 4.8 Å, and the value includes that. Its own record lists a doubt.", "r²SCAN+rVV10": -0.08, "rev-vdW-DF2": -0.07, "RPBE": 0.01, "HSE06-D3(BJ)": -0.17, "ωB97M-V": -0.13}, {"member": "SiCl₄", "note": "F* + SiCl₄ → Cl* + SiFCl₃. Its starting surface may be metastable. The surfaces before and after are each in the lowest form that was found with the ligand on that atom, and not the path's own. In that form the metal atom has moved by 4.8 Å, and the value includes that. Its own record lists a doubt.", "r²SCAN+rVV10": -0.02, "rev-vdW-DF2": 0.0, "RPBE": 0.08, "HSE06-D3(BJ)": -0.07, "ωB97M-V": -0.04}, {"member": "TiCl₄", "note": "F* + TiCl₄ → Cl* + TiFCl₃. Its starting surface may be metastable. The surfaces before and after are each in the lowest form that was found with the ligand on that atom, and not the path's own. In that form the metal atom has moved by 4.8 Å, and the value includes that. Its own record lists a doubt.", "r²SCAN+rVV10": 0.31, "rev-vdW-DF2": 0.28, "RPBE": 0.3, "HSE06-D3(BJ)": 0.23, "ωB97M-V": 0.24}], "agreement": {"margin": 0.03, "all methods but RPBE": {"on_each_member's_sign": {"agree": 3, "disagree": 0, "too_close_to_tell": 1}, "on_each_pair's_order": {"agree": 5, "disagree": 0, "too_close_to_tell": 1}}, "all methods": {"on_each_member's_sign": {"agree": 2, "disagree": 1, "too_close_to_tell": 1}, "on_each_pair's_order": {"agree": 5, "disagree": 1}}, "rev-vdW-DF2 against r²SCAN+rVV10": {"on_each_member's_sign": {"agree": 3, "disagree": 0, "too_close_to_tell": 1}, "on_each_pair's_order": {"agree": 5, "disagree": 0, "too_close_to_tell": 1}, "mean_difference": -0.0175, "mean_absolute_difference_as_percent_of_the_mean_size": 18.1, "mean_absolute_difference_in_changes_between_members_as_percent_of_their_mean_size": 20.7}, "HSE06-D3(BJ) against r²SCAN+rVV10": {"on_each_member's_sign": {"agree": 3, "disagree": 0, "too_close_to_tell": 1}, "on_each_pair's_order": {"agree": 5, "disagree": 0, "too_close_to_tell": 1}, "mean_difference": -0.0775, "mean_absolute_difference_as_percent_of_the_mean_size": 43.1, "mean_absolute_difference_in_changes_between_members_as_percent_of_their_mean_size": 8.7}, "ωB97M-V against r²SCAN+rVV10": {"on_each_member's_sign": {"agree": 3, "disagree": 0, "too_close_to_tell": 1}, "on_each_pair's_order": {"agree": 5, "disagree": 0, "too_close_to_tell": 1}, "mean_difference": -0.045, "mean_absolute_difference_as_percent_of_the_mean_size": 25.0, "mean_absolute_difference_in_changes_between_members_as_percent_of_their_mean_size": 10.7}, "RPBE against r²SCAN+rVV10": {"on_each_member's_sign": {"agree": 2, "disagree": 0, "too_close_to_tell": 2}, "on_each_pair's_order": {"agree": 5, "disagree": 0, "too_close_to_tell": 1}, "mean_difference": 0.0525, "mean_absolute_difference_as_percent_of_the_mean_size": 31.9, "mean_absolute_difference_in_changes_between_members_as_percent_of_their_mean_size": 26.0}}}]}